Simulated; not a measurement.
{"formula": "SrInAs", "space_group": "Pnma", "property": "electric field gradients and quadrupole couplings", "method": {"name": "r²SCAN+rVV10", "program": "dft", "known_error": "In our tests on 74 crystals, 83 quadrupole couplings of various elements lay typically 10% from the measured ones, and within 25% four times in five, though small ones can be far off."}, "notes": ["The gradients are for atoms at rest. Vzz is the tensor's principal value of largest size. A coupling is the size of eQVzz/h, for the isotope's tabulated quadrupole moment Q (Stone, IAEA, INDC(NDS)-0833, 2021).", "Spin–orbit coupling is left out, which can move the gradients at and beside In. In our tests it moved some heavy elements' by next to nothing, and Bi's in Bi₂Se₃ by over half."], "caution": "Some of these results are doubtful; see the notes after them.", "values": {"sites": {"Sr": {"Vzz_1e21_V_per_m2": 3.43, "asymmetry": 0.09, "isotope": "87Sr", "quadrupole_coupling_size_MHz": 25.3, "highest_NQR_line_MHz": 4.21}, "In": {"Vzz_1e21_V_per_m2": 12.0, "asymmetry": 0.56, "isotope": "115In", "quadrupole_coupling_size_MHz": 224, "highest_NQR_line_MHz": 36.4}, "As": {"Vzz_1e21_V_per_m2": 16.7, "asymmetry": 0.45, "Vzz_axis": "at 14° to its shortest bond (to In)", "isotope": "75As", "quadrupole_coupling_size_MHz": 126, "highest_NQR_line_MHz": 64.9}}}, "structure": {"cell": {"a": 7.636, "b": 4.829, "c": 9.417}, "sites": [["Sr", "4c", 0.134, 0.25, 0.1635], ["In", "4c", 0.4894, 0.25, 0.9233], ["As", "4c", 0.1481, 0.25, 0.8291]], "relaxed_in": "r²SCAN+rVV10", "starting_structure": "a calculated one from the Alexandria database"}, "ground_state": {"method": "r²SCAN+rVV10", "program": "dft", "energy_above_hull_meV_per_atom": 13, "magnetic_order": "none"}, "notes_on_the_results": {"notes": ["By Löwdin's projections, As's p orbital along the axis of Vzz holds 1.10 electrons, and the two across it 1.40 each on average. These counts move charge from anions to cations, so they compare only between sites with like neighbours, and to about 0.03 electron. In our tests such counts followed large changes of a gradient, but not always those of about 10%.", "At Sr and In, a coarser mesh of k-points may change the gradient by up to a quarter, or by 0.04 × 10²¹ V/m² where it is small."]}, "run_times": {"this_property": ["r²SCAN+rVV10 single point with electric field gradients, 2 runs (12 atoms): 15 s (240 k-points) and 19 s (540 k-points) on 16 vCPUs (AMD EPYC).", "r²SCAN+rVV10 single point (12 atoms, 240 k-points): 19 s on 16 vCPUs (AMD EPYC).", "Together these used 14 vCPU-minutes."]}}